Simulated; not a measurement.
{"formula": "SbTe", "space_group": "P-3m1", "property": "Seebeck coefficient against doping and temperature", "of": {"carriers": "electrons"}, "method": {"name": "Boltzmann equation at a constant relaxation time, on HSE06's bands with spin–orbit coupling, as our own script fitted them to its levels and r²SCAN's", "program": "The DFT code and BoltzTraP2 26.3.1", "known_error": "In our tests on five undoped semimetals at 300 K, it had the wrong sign in two, and missed the measured coefficients by 8 to 79 μV/K, while it gave another, Fe₂VAl, a false gap of about 1 eV. In later tests with the DFT code on ScAs and WSi₂, whose bands overlap by over 1 eV, it had the right signs, and missed their small coefficients by up to 7 μV/K. Our only test on a doped crystal whose bands overlap by over 0.1 eV in r²SCAN was Cu₃SbSe₄, which is really a semiconductor, and there it missed measured coefficients by up to 370 μV/K. Our checks add no k-points between the lines that a note describes, so a value can occasionally be off by several times what they show, above all where many bands cross near an edge, as in a supercell."}, "notes": ["Each mass is that of one parabolic band with as many electrons and the same conductivity or Seebeck coefficient. Those are of the electrons alone, and count the undoped crystal's own among them.", "The values without an axis are for grains of all orientations side by side.", "While one sign of carrier conducts, the coefficient depends on how the relaxation time changes with energy, and not on its length. The second set of values has scattering in proportion to the density of states, which in doped crystals missed measurements by more, nearly always falling short, and sometimes had the wrong sign. Among undoped semimetals it had the measured sign in CoSi, NbP, NbAs, TaAs and ScAs, but on r²SCAN's bands not in Fe₂VAl.", "The highest power factor is sought among the dopings of 10¹⁷ to 10²¹ per cm³ that give the coefficient the carriers' own sign, and leave the Fermi level within 0.5 eV of the overlap.", "Doping only moves the Fermi level in the static crystal's bands, which is crude at 10²¹ per cm³. Phonon drag and polarons are left out, and whether the crystal can be so doped or so heated isn't calculated."], "caution": "Some of these results are doubtful; see the notes after them.", "values": {"net_doping_per_cm3": [1e+18, 1e+19, 1e+20, 1e+21], "seebeck_coefficient_microvolt_per_K": {"300 K": [80, 58, -34, -37], "600 K": [57, 42, null, -69], "900 K": [null, null, null, null]}, "seebeck_coefficient_with_scattering_by_density_of_states_microvolt_per_K": {"300 K": [9, -7, 22, -14], "600 K": [-18, -20, 2, -12], "900 K": [-12, -12, -7, null]}, "seebeck_coefficient_by_axis_microvolt_per_K": {"a": {"300 K": [68, 44, -31, -34], "600 K": [47, 33, -88, -65], "900 K": [7, -3, -101, -90]}, "c": {"300 K": [157, 179, null, null], "600 K": [130, 123, null, null], "900 K": [null, null, null, null]}}, "conductivity_over_relaxation_time_1e18_per_ohm_m_s": {"300 K": [4.1, 3.6, 6.6, null], "600 K": [5.6, 5.4, 7.3, null], "900 K": [8.0, 7.9, 9.4, null]}, "conductivity_over_relaxation_time_by_axis_1e18_per_ohm_m_s": {"a": {"300 K": [5.4, 4.8, 9.4, 86], "600 K": [7.5, 7.3, 10, 77], "900 K": [11, 10, 12, 67]}, "c": {"300 K": [1.6, 1.1, 1.0, null], "600 K": [1.9, 1.6, null, null], "900 K": [null, null, null, null]}}, "undoped_seebeck_coefficient_microvolt_per_K": {"300 K": 81, "600 K": 58, "900 K": null}, "undoped_seebeck_coefficient_with_scattering_by_density_of_states_microvolt_per_K": {"300 K": 11, "600 K": -18, "900 K": -12}, "undoped_seebeck_coefficient_by_axis_microvolt_per_K": {"a": {"300 K": 70, "600 K": 49, "900 K": 8}, "c": {"300 K": 155, "600 K": 131, "900 K": null}}, "undoped_conductivity_over_relaxation_time_1e18_per_ohm_m_s": {"300 K": 4.2, "600 K": 5.7, "900 K": 8.0}, "undoped_conductivity_over_relaxation_time_by_axis_1e18_per_ohm_m_s": {"a": {"300 K": 5.5, "600 K": 7.5, "900 K": 11}, "c": {"300 K": 1.7, "600 K": 1.9, "900 K": null}}, "undoped_carriers_of_each_sign_per_cm3": {"300 K": 1.3e+19, "600 K": 2.8e+19, "900 K": 5.2e+19}, "fermi_level_above_the_conduction_band_bottom_eV": {"300 K": [0.05, 0.07, 0.25, 0.53], "600 K": [0.08, 0.09, 0.22, 0.51], "900 K": [0.09, 0.1, 0.19, 0.48]}, "conductivity_mass_in_electron_masses": {"300 K": [0.3, 0.31, 0.43, null], "600 K": [0.34, 0.35, 0.41, null], "900 K": [0.39, 0.39, 0.41, null]}, "seebeck_mass_in_electron_masses": {"300 K": [0.3, 0.3, 0.25, 1.2], "600 K": [0.3, 0.3, null, 1.2], "900 K": [null, null, null, null]}, "highest_power_factor_over_relaxation_time_1e10_W_per_m_K2_s": {"300 K": null, "600 K": null, "900 K": null}, "doping_at_that_power_factor_per_cm3": {"300 K": null, "600 K": null, "900 K": null}, "seebeck_coefficient_at_that_power_factor_microvolt_per_K": {"300 K": null, "600 K": null, "900 K": null}, "overlap_of_these_bands_eV": 0.08}, "structure": {"cell": {"a": 4.296, "c": 24.32}, "sites": [["Sb", "2c", 0, 0, 0.1301], ["Sb", "2d", "1/3", "2/3", 0.2919], ["Sb", "2d", "1/3", "2/3", 0.5315], ["Te", "2c", 0, 0, 0.3619], ["Te", "2d", "1/3", "2/3", 0.0607], ["Te", "2d", "1/3", "2/3", 0.7888]], "relaxed_in": "r²SCAN+rVV10", "starting_structure": "a calculated one from the Materials Project"}, "ground_state": {"method": "r²SCAN+rVV10", "program": "dft", "energy_above_hull_meV_per_atom": 2, "magnetic_order": "none"}, "notes_on_the_results": {"notes": ["The bands are r²SCAN's, corrected by a fit to HSE06's own levels at 46 k-points. Near the edges the fit misses a point that is left out of it by about 8 meV, on average.", "The bands have an overlap of 0.08 eV, against an overlap of 0.11 eV in r²SCAN with spin–orbit coupling. A narrow gap or an overlap can change much with the method, and these results with it. HSE06 was made self-consistent on a thin k-mesh, which can widen a narrow gap by about 0.05 eV.", "The sums count the calculated bands' states within 1.2 eV of the band edges, with BoltzTraP2's limit on the Fermi function's argument (fd._FD_XMAX) set to 60. For the second set, our script finds the mean squared velocity at each energy in bins of 0.005 meV, on up to eight randomly shifted k-meshes.", "BoltzTraP2 interpolated the bands from 1,412 k-points that symmetry leaves distinct, and misses further points near the edges by about 1 meV. The crystal's lattice planes lie up to 24.3 Å apart, so each k-point near a band edge was put on a line of 16 across the zone, at right angles to those planes. As a check, the sums were repeated with lines of half as many, and with a Fourier series that is smoother from one line to the next, and on a coarser mesh of the interpolated bands, each time with other random shifts. That changes the given tables of Seebeck coefficients and conductivities by 5% or less, with a coefficient's size taken as at least 86 μV/K and at most 500. Any that it changes by over 5%, or doesn't give, is null, as is an axis's coefficient wherever its conductivity is. So is any mass or power factor that rests on one, or itself changes by over 10%, or whose best doping isn't settled.", "If the real crystal has a gap, even HSE06 may leave it too narrow or closed, since the structure was relaxed without one, which can move the bonds that set it.", "The undoped crystal's own electrons and holes change the coefficient by 10 μV/K or more up to 10¹⁹ per cm³ at 300 K, up to 10²⁰ at 600 K and up to 10²⁰ at 900 K, and the second set's often at heavier doping and lower temperature too. Those values, of which some even have their sign reversed, hang on the overlap, and on giving electrons and holes the same relaxation time.", "The undoped values hang on the overlap, and the coefficient above all on the assumption that electrons and holes have the same relaxation time. At 600 K the two sets disagree even in its sign, so the bands alone don't settle it.", "The remaining notes are on the crystal's structure and ground state.", "Learned potentials relaxed some other structures of this formula and put them higher, and DFT didn't calculate them, so one may still be lower.", "The ground state's bands, in r²SCAN+rVV10, touch or overlap only slightly, and that functional can close a real gap."]}, "run_times": {"this_property": ["r²SCAN single point, 2 runs (12 atoms): 6 s (27 k-points) and 11 s (144 k-points) on 4 vCPUs (AMD EPYC).", "r²SCAN single point with band energies, 4 runs (12 atoms, 98 k-points): from 8 s (bands at 40 k-points) to 17 s (bands at 234 k-points) on 16 vCPUs (AMD EPYC), summing to 44 s.", "r²SCAN single point with band energies (12 atoms, 98 k-points, bands at 11 k-points): 14 s on 4 vCPUs (AMD EPYC).", "r²SCAN+SOC single point with band energies, 23 runs (12 atoms, 98 k-points): from 21 s (bands at 4 k-points) to 7.9 min (bands at 76 k-points) on 16 vCPUs, summing to 45 min.", "Gaussian-process model of a hybrid's correction to the bands, 4 runs: 2 s each on 4 vCPUs (AMD EPYC), summing to 8 s.", "HSE06+SOC single point with band energies, 7 runs (12 atoms, 16 k-points, bands at 6 k-points, light settings): 94 s to 2.1 min each on 32 vCPUs (AMD EPYC), summing to 13 min.", "BoltzTraP2, band interpolation and Boltzmann transport, 4 runs (12 atoms, 13 bands): from 33 s (712 irreducible k-points) to 95 s (1,412 irreducible k-points) on 4 vCPUs (AMD EPYC), summing to 4.7 min.", "Together these used 19 vCPU-hours."]}}